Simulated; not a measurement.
{"formula": "Ba12MgAu5", "space_group": "Immm", "property": "Bader charges", "method": {"name": "r²SCAN, with Bader's analysis of the density", "program": "our DFT code", "known_error": "In our tests on over 100 crystals, our DFT code's and VASP's mean charges of an element differed by 0.01 e in the median, and by about 0.3 e at most, in perchlorates, where our DFT code's match a calculation with all the electrons."}, "notes": ["Sites are numbered by element in the order of the structure's list, and are given only where an element's atoms differ by 0.05 e or more.", "A Bader charge is not an oxidation state: in a salt it's usually smaller, and in an alloy it also counts how the atoms share the space.", "Our own script averages the atoms' charges, and gives any maximum of the density on a bond between two like atoms of a non-metal or metalloid to those atoms.", "Electrons between the atoms, as in an electride, count as an atom's unless the density has a maximum there.", "The values leave out spin–orbit coupling.", "The remaining notes are on the crystal's structure and ground state.", "r²SCAN can give a metal moments that are too large, or that the real one lacks, and can choose the wrong order."], "structure": {"cell": {"a": 10.943, "b": 11.735, "c": 12.192}, "sites": [["Ba", "8l", 0, 0.179, 0.283], ["Ba", "8m", 0.3162, 0, 0.1642], ["Ba", "8n", 0.2094, 0.3274, 0], ["Mg", "2a", 0, 0, 0], ["Au", "2c", 0.5, 0.5, 0], ["Au", "4h", 0, 0.3414, 0.5], ["Au", "4j", 0.5, 0, 0.376]], "relaxed_in": "r²SCAN", "starting_structure": "a calculated one from the Alexandria database"}, "values": {"mean_charges_e": {"Ba": 0.85, "Mg": -1.62, "Au": -1.61}, "charges_of_unlike_sites_e": {"Ba1": 0.72, "Ba2": 0.87, "Ba3": 0.95, "Au1": -1.86, "Au2": -1.59, "Au3": -1.52}, "mean_basin_volumes_Å3": {"Ba": 39.9, "Mg": 69.3, "Au": 44.6}, "electrons_outside_the_atoms_per_formula_unit": 0.45}, "ground_state": {"method": "r²SCAN", "program": "our DFT code", "energy_above_hull_meV_per_atom": 28, "magnetic_order": "ferromagnetic", "kind_of_order_is_decided_in_this_method": false}, "notes_on_the_results": {"notes": ["The density has maxima away from the nuclei, whose 0.45 electrons per formula unit belong to no atom."]}, "run_times": {"this_property": ["Our DFT code, r²SCAN single point with Bader charges (18 atoms, 108 k-points, spin-polarised): 33 min on 16 vCPUs (Intel Xeon)."]}}